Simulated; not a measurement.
{"formula": "NaTiSnCl6", "space_group": "C2/c", "property": "refractive index and optical absorption", "method": {"name": "r²SCAN+U+rVV10 by independent particles, moved to HSE06's gap, without excitons, local fields, phonons or spin–orbit coupling", "program": "dft", "known_error": "We have no test on magnets, and in our tests on 54 other crystals with direct gaps over 1.2 eV, it missed the refractive index measured below the gap by 3% on average."}, "notes": ["In a magnet one shift for all transitions is crude, and those within an ion's own shell, which colour many such crystals, are missing.", "The onsets share the error of HSE06's gap. In our tests on 44 magnetic insulators of 3d metals, HSE06 missed the measured gap, mostly an edge of absorption, by 0.7 eV on average, and was usually too wide.", "Coordinates of k are in the reciprocal axes of the conventional cell.", "The remaining notes are on the crystal's structure and ground state.", "The crystal's structure is within 0.1 Å of space group P-31c.", "In our tests on five chlorides and bromides, the gap in r²SCAN with a U was up to 1.5 eV too narrow.", "r²SCAN+U+rVV10 can choose the wrong magnetic order, or give one to a crystal that really has none.", "A U can give moments to a compound with one d electron that really has none, as it does the metal SrVO₃, and VO₂, whose ions really pair.", "With a U, an order of the d orbitals can distort a crystal far more than it really does."], "caution": "The crystal's structure or ground state is in some doubt; see the notes after the results.", "values": {"refractive_index_at_long_wavelengths": 1.98, "electronic_permittivity": 3.9, "refractive_index_at_589_nm": 2.07, "refractive_index_at_589_nm_by_polarisation": {"at 38° from a": 2.05, "at 38° from c": 2.07, "along b": 2.08}, "birefringence_at_long_wavelengths": 0.025, "birefringence_at_589_nm": 0.034, "abbe_number": null, "onset_of_direct_absorption_at_1_per_μm_eV": 2.65, "onset_above_band_gap_eV": 0.1, "onset_of_direct_absorption_at_10_per_μm_eV": 3.48, "direct_absorption_at_589_nm_per_μm": 0, "efficiency_of_an_ideal_solar_cell_0.5_μm_thick_by_direct_absorption_percent": 6.3}, "structure": {"cell": {"a": 6.699, "b": 11.525, "c": 11.831, "beta": 90.05}, "sites": [["Na", "4e", 0, 0.3333, 0.25], ["Ti", "4e", 0, 0.6666, 0.25], ["Sn", "4a", 0, 0, 0], ["Cl", "8f", 0.1439, 0.4833, 0.8704], ["Cl", "8f", 0.1544, 0.1866, 0.8695], ["Cl", "8f", 0.2002, 0.1696, 0.3695]], "relaxed_in": "r²SCAN+U+rVV10 (U = 1.4 eV on Ti)", "starting_structure": "a calculated one from the Alexandria database"}, "ground_state": {"method": "r²SCAN+U+rVV10", "program": "dft", "energy_above_hull_meV_per_atom": 36, "magnetic_order": "antiferromagnetic", "kind_of_order_is_decided_in_this_method": false}, "notes_on_the_results": {"notes": ["Every transition is moved up by 0.89 eV, which makes the least direct gap 2.56 eV, as in HSE06. That is also its band gap, to within 0.02 eV.", "The transition across r²SCAN+U+rVV10's least direct gap, at the zone-boundary point k = (0, 1, 0), is weak: its Kane energy 2|p|²/m is 0.01 eV, as a mean over polarisations. The first transition at that point whose mean Kane energy is 1 eV or more lies 1.93 eV higher.", "Some polarisation reaches 1 per μm at 2.60 eV, and each has done so by 2.66 eV. But they don't all reach it at once until 3.24 eV.", "Up to 10 eV, the mean ε₂, smoothed by 0.1 eV, has peaks of 1.3 at 3.6 eV, 4.6 at 5.1 eV, 4.0 at 5.9 eV and 4.2 at 6.6 eV.", "The mean index rises by 0.1035 from 656 to 486 nm, for an Abbe number of 10.3, which doesn't count, since the crystal absorbs at or near those wavelengths.", "Sunlight (AM1.5G) offers 5.6 mA/cm² above the band gap of 2.55 eV, of which a film 500 nm thick on a mirror, with no reflection at its front, absorbs 3.1. With only the radiative loss of a perfect absorber with that gap, a film's efficiency would be 6.3%.", "The remaining notes are on the crystal's structure and ground state.", "The crystal's relaxation began in space group P-31c with 18 atoms in the primitive cell, and didn't keep that symmetry.", "The magnetic order is undecided, since the lowest states are too close to rank with confidence.", "The gap depends on the order: in r²SCAN+U+rVV10 and on the same k-points, another state, with a net moment of 1.0 μB per formula unit, has a gap that is 0.28 eV narrower."]}, "run_times": {"this_property": ["HSE06 single point with band energies (18 atoms, 18 k-points, bands at 4 k-points, spin-polarised): 98 s on 16 vCPUs (Intel Xeon).", "r²SCAN+U+rVV10 single point with independent-particle optics (18 atoms, 108 k-points, 170 bands, k·p interpolation between the k-points, spin-polarised): 3.4 min on 16 vCPUs (Intel Xeon).", "r²SCAN+U+rVV10 single point with independent-particle optics (18 atoms, 108 k-points, 1 k-point for the optics, 42 empty bands, spin-polarised): 2.3 min on 16 vCPUs (Intel Xeon).", "Together these used 2.0 vCPU-hours."]}}